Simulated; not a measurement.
{"formula": "AcBi3S6", "space_group": "P2_1/m", "property": "point defect", "of": {"defect": "interstitial H"}, "method": {"name": "HSE06 supercell at one k-point, with the atoms held where r²SCAN+rVV10 left them after a search in PBEsol, and corrected for its size", "program": "VASP 6.6.1, with our DFT code for the band gap and the permittivities, and pydefect 0.10.1 for the correction", "known_error": "Hydrogen's levels were 0.09 eV from measured ones on average in eight semiconductors."}, "notes": ["Charges from +1 to −1 were calculated, in a supercell of 60 atoms whose images lie 11.6 Å apart. There, at one mean-value k-point, away from Γ, VASP relaxed eleven defect structures with PBEsol, and then, with r²SCAN+rVV10, the best at each charge that the defect held. A relaxation stops, often at its first step in the second functional, once it is predicted to gain under 4 meV more in the first or 8 meV in the second, and that gain is counted. One that runs out of steps may have up to 50 meV left. The size correction (after Kumagai and Oba) uses a static permittivity of 22 to 51 by axis.", "Only its likeliest places were calculated, so a lower one may have been missed. Only the nearest neighbours are listed, so longer bonds may be left out.", "The remaining notes are on the crystal's structure and ground state.", "Without spin–orbit coupling, the gap in r²SCAN+rVV10 of a compound of Pb, Bi or Po can be far wider than the real one, as it is in PbTe and Bi₂Te₃.", "With spin–orbit coupling a gap in r²SCAN+rVV10 is usually too narrow, so it needn't be nearer the real one than the gap without."], "structure": {"cell": {"a": 11.604, "b": 4.088, "c": 11.766, "beta": 107.63}, "sites": [["Bi", "2e", 0.0551, 0.25, 0.1645], ["Bi", "2e", 0.3445, 0.25, 0.9042], ["Bi", "2e", 0.814, 0.25, 0.5206], ["Ac", "2e", 0.4545, 0.25, 0.3059], ["S", "2e", 0.0256, 0.25, 0.3835], ["S", "2e", 0.0996, 0.25, 0.9259], ["S", "2e", 0.3816, 0.25, 0.5353], ["S", "2e", 0.5745, 0.25, 0.8969], ["S", "2e", 0.6994, 0.25, 0.2486], ["S", "2e", 0.7572, 0.25, 0.7247]], "relaxed_in": "r²SCAN+rVV10", "starting_structure": "a calculated one from the Open Quantum Materials Database"}, "values": {"host_band_gap_eV": 2.04, "stable_charges": [1, -1], "transition_levels": [{"charges": "+1/-1", "above_valence_band_eV": 1.64, "below_conduction_band_eV": 0.4}]}, "ground_state": {"method": "r²SCAN+rVV10", "program": "our DFT code", "energy_above_hull_meV_per_atom": 0, "magnetic_order": "none"}, "notes_on_the_results": {"notes": ["VASP then ran HSE06 on two of the defect's structures and on the perfect cell, with the atoms held. Those are the states that were stable in r²SCAN or might become so, and the hybrid hasn't tested any other charge. The valence-band top is the perfect cell's highest level, moved by r²SCAN's step from its k-point to the true top, and the gap of 2.0 eV is HSE06's by our DFT code. These values leave out spin–orbit coupling, which narrows the ground state's gap by 0.62 eV.", "As the Fermi level rises through the gap, the defect's charge goes from +1 to −1. (+1/−1) lies 1.64 eV above the valence-band top and 0.40 eV below the conduction-band bottom. It takes more than one electron at once (negative U), and there the charge 0 lies 0.39 eV higher by a hydrogen-like estimate.", "Counting from the valence-band top, the study from r²SCAN+rVV10's energies, in the same gap, has (+1/−1) at 1.58 eV.", "At a charge of +1, it has 1 S at 1.35 Å. At a charge of −1, it has 1 Bi at 1.99 Å and 1 Ac at 2.43 Å."]}, "run_times": {"this_property": ["Our DFT code, r²SCAN single point, 2 runs (20 atoms): 63 s (18 k-points) and 72 s (84 k-points) on 4 vCPUs (Intel Xeon).", "Our DFT code, r²SCAN single point with band energies, 3 runs (20 atoms, 18 k-points): from 47 s (bands at 35 k-points) to 75 s (bands at 67 k-points) on 4 vCPUs (Intel Xeon), summing to 3.2 min.", "Our DFT code, r²SCAN single point with band energies (20 atoms, 48 k-points, bands at 4 k-points): 26 s on 16 vCPUs (Intel Xeon).", "Our DFT code, HSE06 single point with band energies (20 atoms, 15 k-points, bands at 3 k-points): 1.9 min on 32 vCPUs (Intel Xeon).", "Our DFT code, r²SCAN DFPT Γ-point phonons, permittivity and Born charges with their ground state (20 atoms, 36 k-points, 144-point k-mesh for the field's response in a reduced basis): 36 min on 16 vCPUs (Intel Xeon).", "Our DFT code, r²SCAN DFPT permittivity and Born charges with their ground state (20 atoms, 120 k-points, 384-point k-mesh for the field's response in a reduced basis): 20 min on 16 vCPUs (Intel Xeon).", "pydefect, finite-size charge corrections, 13 runs: 2 to 3 s each on 4 vCPUs (AMD EPYC), summing to 30 s.", "Its runs, timed or not, include those on the perfect crystal, and the semilocal search for the defect's structures."]}}